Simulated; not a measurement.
{"formula": "Hf2NiPdCu2In2", "space_group": "P-4m2", "property": "orbital make-up of the electronic states", "method": {"name": "r²SCAN, with Löwdin's projections of the states", "program": "our DFT code", "known_error": "In our tests on 61 crystals, our DFT code and VASP agreed within 0.05 eV on a centre and 1 point on a share nine times in ten, but another choice of orbitals often changes a share by 10 to 60% of itself, and typically moves a centre by 0.1 eV, or by 0.3 for an early metal's d and 0.7 for a metal's p."}, "notes": ["Our DFT code projects the states on free atoms' orbitals, made orthogonal by Löwdin's method, and our own script averages over energy, so counts and shares are approximate.", "A shell's centre is the mean energy of the middle 80% of its filled states, over all its element's atoms, and its marks are the means around their 10% and 90% points. Its count includes its share of the bonds, so a formally empty shell has one too.", "Energies are from the Fermi level, and states are counted down to −12 eV, or −17 for Hf 5d, In 5s and In 5p. A shell may have gaps between its marks, so its centre is a mean and needn't be a level. Weight in a distant band can pull a mark far out, and the centre too.", "Densities of states are of both spins, and are converged to about 5%, except beside narrow peaks and in dips. Those at the Fermi level are averaged over about 0.1 eV, so beside a steep edge they take in its tail.", "The rest of the states lies in shells that aren't named, such as most elements' outer s, or in no orbital, as between the atoms. Most metals' empty p shells aren't projected on, so their neighbours' counts and shares take in part of that weight.", "These states are calculated without spin–orbit coupling, which would split Hf 5d and In 5p."], "values": {"filled_shells": {"Hf 5d": {"electrons_per_atom": 3.2, "centre_eV": -2.57, "lower_mark_eV": -5.8, "upper_mark_eV": -0.3}, "Ni 3d": {"electrons_per_atom": 8.9, "centre_eV": -1.88, "lower_mark_eV": -2.9, "upper_mark_eV": -0.9}, "Pd 4d": {"electrons_per_atom": 9.2, "centre_eV": -3.72, "lower_mark_eV": -5.0, "upper_mark_eV": -2.2}, "Cu 3d": {"electrons_per_atom": 9.7, "centre_eV": -3.47, "lower_mark_eV": -4.3, "upper_mark_eV": -2.4}, "In 5s": {"electrons_per_atom": 1.1, "centre_eV": -6.75, "lower_mark_eV": -8.6, "upper_mark_eV": -2.5}, "In 5p": {"electrons_per_atom": 2.7, "centre_eV": -3.26, "lower_mark_eV": -6.1, "upper_mark_eV": -0.7}}, "states_at_the_fermi_level_per_eV_per_atom": 0.36, "mean_states_per_eV_per_atom_in_ranges_from_the_fermi_level": {"−1.5 to 0 eV": 0.63, "−0.3 to 0 eV": 0.51, "0 to 0.3 eV": 0.27, "0 to 1.5 eV": 0.3}, "shares_at_the_fermi_level_percent": {"Hf 5d": 48, "In 5p": 15, "Ni 3d": 14, "Cu 3d": 8, "Pd 4d": 5, "In 5s": 1, "the rest": 9}, "states_at_the_fermi_level_per_eV_per_atom_of_its_element": {"Hf 5d": 0.7, "Ni 3d": 0.41, "Pd 4d": 0.15, "Cu 3d": 0.12, "In 5s": 0.013, "In 5p": 0.22}}, "structure": {"cell": {"a": 4.484, "c": 6.434}, "sites": [["Hf", "2g", 0, 0.5, 0.2398], ["Ni", "1a", 0, 0, 0], ["Pd", "1c", 0.5, 0.5, 0.5], ["Cu", "1b", 0.5, 0.5, 0], ["Cu", "1d", 0, 0, 0.5], ["In", "2g", 0, 0.5, 0.7566]], "relaxed_in": "r²SCAN", "starting_structure": "a calculated one from the Open Quantum Materials Database"}, "ground_state": {"method": "r²SCAN", "program": "our DFT code", "energy_above_hull_meV_per_atom": 18, "magnetic_order": "none"}, "notes_on_the_results": {"notes": ["Within 1.5 eV of the Fermi level the density of states, per eV and atom and averaged over about 0.1 eV, is highest (0.76) at −1.05 eV. Within 1.5 eV of the Fermi level it is lowest (0.19) at +0.40 eV."]}, "run_times": {"this_property": ["Our DFT code, r²SCAN single point with density of states (8 atoms, 384 k-points, 2,250-point k-mesh for the density of states): 41 s on 16 vCPUs (Intel Xeon)."]}}